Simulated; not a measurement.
{"formula": "CuInMo2O8", "space_group": "C2/c", "property": "Seebeck coefficient against doping and temperature", "of": {"carriers": "holes"}, "method": {"name": "Boltzmann equation at a constant relaxation time, on r²SCAN's bands with spin–orbit coupling", "program": "The DFT code and BoltzTraP2 26.3.1", "known_error": "In our tests on 18 doped crystals with gaps under 1 eV in r²SCAN, it missed 76 measured coefficients by 24 μV/K in the median, and nine in ten by under 100."}, "notes": ["BoltzTraP2 interpolated the bands from 244 k-points that symmetry leaves distinct, and misses further points near the edges by about 1 meV.", "The undoped values hang on the gap, and the coefficient above all on the assumption that electrons and holes have the same relaxation time. At 300 K they hold only for a perfect crystal, since a real one's defects can outnumber so few carriers. At 300 K the coefficient can be tens of μV/K off, since the sums count no state over 18 kT from the Fermi level.", "Each mass is that of one parabolic band with as many holes and the same conductivity or Seebeck coefficient. Those are of the holes alone, and count the undoped crystal's own among them.", "The values without an axis are for grains of all orientations side by side. In so low a symmetry the axes are the conductivity's principal ones, which are found anew at each doping and temperature.", "While one sign of carrier conducts, the coefficient depends on how the relaxation time changes with energy, and not on its length. The second set of values has scattering in proportion to the density of states, which in doped crystals missed measurements by more, nearly always falling short, and sometimes had the wrong sign.", "Doping only moves the Fermi level in the static crystal's bands, which is crude at 10²¹ per cm³. Phonon drag and polarons are left out, and whether the crystal can be so doped or so heated isn't calculated.", "The remaining notes are on the crystal's structure and ground state.", "r²SCAN puts Cu's and Ag's filled d levels too high, so such a compound's gap is typically 0.8 to 1.5 eV too narrow, and can close."], "caution": "Some of these results are doubtful; see the notes after them.", "values": {"net_doping_per_cm3": [1e+18, 1e+19, 1e+20, 1e+21], "seebeck_coefficient_microvolt_per_K": {"300 K": [683, 485, 288, 102], "600 K": [-116, 307, 348, 157], "900 K": [-142, -105, 191, 186]}, "seebeck_coefficient_with_scattering_by_density_of_states_microvolt_per_K": {"300 K": [641, 444, 250, 79], "600 K": [-254, 167, 316, 130], "900 K": [-213, -188, 92, 158]}, "seebeck_coefficient_by_axis_microvolt_per_K": {"best conducting": {"300 K": [675, 477, 280, 92], "600 K": [-12, 387, 339, 145], "900 K": [-95, -49, 245, 178]}, "second": {"300 K": [717, 519, 322, 140], "600 K": [-417, 343, 383, 189], "900 K": [-322, -310, 224, 206]}, "third": {"300 K": [677, 480, 281, 83], "600 K": [32, -42, 320, 136], "900 K": [-25, 6, -69, 169]}}, "conductivity_over_relaxation_time_1e18_per_ohm_m_s": {"300 K": [0.0096, 0.096, 0.94, 7.6], "600 K": [0.077, 0.096, 0.68, 5.9], "900 K": [0.63, 0.61, 0.73, 4.6]}, "conductivity_over_relaxation_time_by_axis_1e18_per_ohm_m_s": {"best conducting": {"300 K": [0.02, 0.2, 1.9, 15], "600 K": [0.11, 0.17, 1.3, 11], "900 K": [0.9, 0.88, 1.2, 8.3]}, "second": {"300 K": [0.0054, 0.054, 0.53, 5.4], "600 K": [0.065, 0.072, 0.52, 5.0], "900 K": [0.53, 0.49, 0.63, 4.3]}, "third": {"300 K": [0.0034, 0.034, 0.33, 2.5], "600 K": [0.052, 0.046, 0.21, 1.7], "900 K": [0.46, 0.46, 0.34, 1.3]}}, "undoped_seebeck_coefficient_microvolt_per_K": {"300 K": -215, "600 K": -178, "900 K": -146}, "undoped_seebeck_coefficient_with_scattering_by_density_of_states_microvolt_per_K": {"300 K": -480, "600 K": -299, "900 K": -216}, "undoped_seebeck_coefficient_by_axis_microvolt_per_K": {"best conducting": {"300 K": 35, "600 K": -89, "900 K": -100}, "second": {"300 K": -735, "600 K": -442, "900 K": -323}, "third": {"300 K": -21, "600 K": -14, "900 K": -28}}, "undoped_conductivity_over_relaxation_time_1e18_per_ohm_m_s": {"300 K": 0.00021, "600 K": 0.079, "900 K": 0.63}, "undoped_conductivity_over_relaxation_time_by_axis_1e18_per_ohm_m_s": {"best conducting": {"300 K": 0.00032, "600 K": 0.11, "900 K": 0.9}, "second": {"300 K": 0.0002, "600 K": 0.071, "900 K": 0.54}, "third": {"300 K": 0.00012, "600 K": 0.052, "900 K": 0.46}}, "undoped_carriers_of_each_sign_per_cm3": {"300 K": 8400000000000000.0, "600 K": 3.9e+18, "900 K": 4e+19}, "fermi_level_below_the_valence_band_top_eV": {"300 K": [-0.15, -0.09, -0.03, 0.06], "600 K": [-0.28, -0.23, -0.11, 0.02], "900 K": [-0.29, -0.28, -0.21, -0.02]}, "conductivity_mass_in_electron_masses": {"300 K": [2.9, 2.9, 3.0, 3.7], "600 K": [4.1, 4.1, 4.2, 4.8], "900 K": [5.5, 5.5, 5.5, 6.1]}, "seebeck_mass_in_electron_masses": {"300 K": [4.4, 4.4, 4.3, 3.7], "600 K": [3.6, 3.6, 3.6, 3.3], "900 K": [3.1, 3.1, 3.1, 2.9]}, "highest_power_factor_over_relaxation_time_1e10_W_per_m_K2_s": {"300 K": 10, "600 K": 15, "900 K": 16}, "doping_at_that_power_factor_per_cm3": {"300 K": 4e+20, "600 K": 7e+20, "900 K": 1e+21}, "seebeck_coefficient_at_that_power_factor_microvolt_per_K": {"300 K": 177, "600 K": 185, "900 K": 186}, "gap_of_these_bands_eV": 0.53}, "structure": {"cell": {"a": 9.552, "b": 11.612, "c": 4.94, "beta": 91.05}, "sites": [["Cu", "4e", 0, 0.1559, 0.25], ["In", "4e", 0, 0.6571, 0.25], ["Mo", "8f", 0.2398, 0.0915, 0.7515], ["O", "8f", 0.1175, 0.1883, 0.5927], ["O", "8f", 0.1299, 0.3152, 0.1018], ["O", "8f", 0.1456, 0.4489, 0.5556], ["O", "8f", 0.1397, 0.0518, 0.0567]], "relaxed_in": "r²SCAN", "starting_structure": "a measured one from the Crystallography Open Database"}, "ground_state": {"method": "r²SCAN", "program": "dft", "energy_above_hull_meV_per_atom": 0, "magnetic_order": "none"}, "notes_on_the_results": {"notes": ["The undoped crystal's own electrons and holes change the coefficient by 10 μV/K or more up to 10¹⁹ per cm³ at 600 K and up to 10²⁰ at 900 K, and the second set's often at heavier doping and lower temperature too. Those values, of which some even have their sign reversed, hang on the gap, and on giving electrons and holes the same relaxation time. r²SCAN usually makes a gap too narrow. HSE06 gives these bands a gap of 1.18 eV.", "The bands have a gap of 0.53 eV, against a gap of 0.54 eV without spin–orbit coupling.", "Within 0.3 eV of their top, the valence bands have maxima at a point near k = (0.67, 0, −0.49) (2 valleys) and at the zone-boundary point k = (0, 1, 0.5) (one valley, 0.16 eV lower). Here k is in the reciprocal axes of the conventional cell. Valleys with a barrier of under 15 meV between them count as one.", "The highest power factor is sought among the dopings of 10¹⁷ to 10²¹ per cm³ that give the coefficient the carriers' own sign, and leave the Fermi level within 0.5 eV of the gap. At 900 K it is still rising at one of those limits."]}, "run_times": {"this_property": ["r²SCAN+SOC single point with band energies, 3 runs (24 atoms, 72 k-points): from 41 s (bands at 48 k-points) to 65 s (bands at 116 k-points) on 16 vCPUs (AMD EPYC), summing to 2.8 min.", "BoltzTraP2, band interpolation and Boltzmann transport (24 atoms, 18 bands, 244 irreducible k-points): 6 s on 4 vCPUs (AMD EPYC).", "BoltzTraP2, band interpolation and search for valleys (24 atoms, 18 bands, 244 irreducible k-points): 3 s on 4 vCPUs (AMD EPYC).", "Together these used 45 vCPU-minutes."]}}